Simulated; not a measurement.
{"formula": "KTaF6", "space_group": "Fm-3m", "property": "electric field gradients and quadrupole couplings", "method": {"name": "r²SCAN", "program": "dft", "known_error": "In our tests on 74 crystals, 83 quadrupole couplings of various elements lay typically 10% from the measured ones, and within 25% four times in five, though small ones can be far off."}, "notes": ["The gradients are for atoms at rest. Vzz is the tensor's principal value of largest size.", "Spin–orbit coupling is left out, which can move the gradients at and beside Ta. In our tests it moved some heavy elements' by next to nothing, and Bi's in Bi₂Se₃ by over half.", "The remaining notes are on the crystal's structure and ground state.", "The gap of a halide in r²SCAN is typically 25 to 35% too narrow, by our tests.", "With spin–orbit coupling a gap in r²SCAN is usually too narrow, so it needn't be nearer the real one than the gap without."], "values": {"sites": {"K": {"Vzz_1e21_V_per_m2": 0.0}, "Ta": {"Vzz_1e21_V_per_m2": 0.0}, "F": {"Vzz_1e21_V_per_m2": 4.32, "asymmetry": 0.0, "Vzz_axis": "along ⟨100⟩ (towards a neighbouring Ta)"}}}, "structure": {"cell": {"a": 9.101}, "sites": [["K", "4a", 0, 0, 0], ["Ta", "4b", 0.5, 0.5, 0.5], ["F", "24e", 0.2905, 0, 0]], "relaxed_in": "r²SCAN", "starting_structure": "a guess, made by putting other elements into another crystal's structure, and relaxing or resizing it with learned potentials"}, "ground_state": {"method": "r²SCAN", "program": "dft", "energy_above_hull_meV_per_atom": 13, "magnetic_order": "none"}, "notes_on_the_results": {"notes": ["Among the atoms of F, Vzz lies along 3 different directions.", "By Löwdin's projections, F's p orbital along the axis of Vzz holds 1.82 electrons, and the two across it 1.88 each on average. These counts move charge from anions to cations, so they compare only between sites with like neighbours, and to about 0.03 electron. In our tests an imbalance of under 0.2 electron followed the gradient poorly.", "The remaining notes are on the crystal's structure and ground state.", "The crystal's relaxation began in space group R-3 with 8 atoms in the primitive cell, and ended within 0.03 Å of the higher symmetry of space group Fm-3m.", "The crystal lies 13 meV per atom above another structure of this formula, one from the Materials Project in space group P4_2/mcm."]}, "run_times": {"this_property": ["r²SCAN single point with electric field gradients (8 atoms, 6×6×6 k-mesh): 16 s on 4 vCPUs (Intel Xeon).", "r²SCAN single point (8 atoms, 6×6×6 k-mesh): 6 s on 4 vCPUs (AMD EPYC).", "Together these used 88 vCPU-seconds."]}}